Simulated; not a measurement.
{"formula": "CaMg2AsP", "space_group": "P3m1", "property": "elastic stiffness", "method": {"name": "r²SCAN, from the stresses under strains of about 1% with the atoms relaxed, at 0 K", "program": "dft", "known_error": "In our tests of r²SCAN on semiconductors and insulators without moments, the bulk modulus was typically 6% from the measured one (167 crystals), and the shear modulus 4%, mostly too high (57)."}, "notes": ["The constants are the independent ones, in Voigt's notation, with x along a and y in the plane of a and b.", "The first three moduli are a polycrystal's, as Hill's means of Reuss's and Voigt's bounds, and they give the sound speeds and the Debye temperature. The hydrostatic bulk modulus is a single crystal's, in the limit of zero pressure. The minimum conductivity is Cahill's estimate of what vibrations alone would carry in the same solid fully disordered, at high temperature, and isn't the crystal's.", "An elastically stable crystal can still have unstable vibrations.", "The remaining notes are on the crystal's structure and ground state.", "The gap in r²SCAN is typically 20 to 30% too narrow, by our tests."], "values": {"bulk_modulus_GPa": 58.0, "shear_modulus_GPa": 43.0, "young_modulus_GPa": 103, "poisson_ratio": 0.2, "elastically_stable": true, "elastic_constants_GPa": {"C11": 119, "C12": 37.9, "C13": 27.5, "C33": 101, "C44": 46.4, "C14": -1.1}, "density_g_per_cm3": 2.88, "hydrostatic_bulk_modulus_GPa": 57.7, "bulk_modulus_bounds_GPa": [57.7, 58.4], "shear_modulus_bounds_GPa": [42.8, 43.2], "universal_anisotropy_index": 0.05, "bulk_over_shear_modulus": 1.35, "young_moduli_along_x_y_z_GPa": [104, 104, 91.5], "linear_compressibilities_along_x_y_z_per_TPa": [5.12, 5.12, 7.11], "longitudinal_sound_speed_km_per_s": 6.32, "transverse_sound_speed_km_per_s": 3.86, "mean_sound_speed_km_per_s": 4.26, "debye_temperature_K": 450, "minimum_lattice_thermal_conductivity_W_per_m_K": 0.98}, "structure": {"cell": {"a": 4.288, "c": 7.034}, "sites": [["Ca", "1a", 0, 0, 0], ["Mg", "1b", "1/3", "2/3", 0.3573], ["Mg", "1c", "2/3", "1/3", 0.626], ["As", "1b", "1/3", "2/3", 0.7464], ["P", "1c", "2/3", "1/3", 0.2509]], "relaxed_in": "r²SCAN", "starting_structure": "a calculated one from the Open Quantum Materials Database"}, "ground_state": {"method": "r²SCAN", "program": "dft", "energy_above_hull_meV_per_atom": 4, "magnetic_order": "none"}, "run_times": {"this_property": ["r²SCAN relaxation in a fixed cell for the elastic constants, 4 runs (5 atoms, 196 k-points): from 21 s (3 steps) to 24 s (4 steps) on 4 vCPUs (AMD EPYC), summing to 89 s."]}}